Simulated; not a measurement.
{"formula": "AgInS2", "space_group": "Pna2_1", "property": "Pockels effect", "method": {"name": "r²SCAN perturbation theory for χ⁽²⁾, the Raman tensors, the Born charges and the vibrations at Γ, in a clamped cell at 0 K and at low optical frequency", "program": "The DFT code, with our own scripts for combining those by Veithen, Gonze and Ghosez's formula", "known_error": "In our tests on three crystals whose gaps in r²SCAN are under 1.5 eV, CdSe's r was 0.9 times the measured one, GaAs's 1.4 times, and CuCl's had the wrong sign."}, "notes": ["r is in Voigt's notation, with x, y and z along a, b and c. Symmetry gives the entries that aren't listed, and all change sign in the inverted crystal.", "Each largest value is over all polarisations of the light and directions of the field. The field's sense, which isn't given, is the one that makes r positive, and its parts' signs follow that.", "A field E changes the refractive index n by −n³rE/2.", "The remaining notes are on the crystal's structure and ground state.", "r²SCAN puts Cu's and Ag's filled d levels too high, so such a compound's gap is typically 0.6 to 1.1 eV too narrow, and can close."], "values": {"largest_r_pm_per_V": 3.6, "largest_n3r_pm_per_V": 60.1, "largest_n3r_over_the_permittivity_along_the_field_pm_per_V": 6.23, "of_the_largest_r": {"light_polarised": "along c", "field": "along c", "electrons_part_pm_per_V": 1.38, "ions_part_pm_per_V": 2.22, "clamped_permittivity_along_the_field": 9.65, "vibrations_that_give_most": [{"frequency_cm-1": 204, "part_pm_per_V": 1.77, "kinetic_energy": "85% on S and 10% on Ag"}, {"frequency_cm-1": 272, "part_pm_per_V": 1.11, "kinetic_energy": "80% on S and 19% on In"}, {"frequency_cm-1": 268, "part_pm_per_V": -1.07, "kinetic_energy": "96% on S"}]}, "r_pm_per_V": {"r33": -3.6, "r23": 2.04, "r13": 1.85, "r51": 1.68, "r42": 1.61}, "electrons_parts_pm_per_V": {"r33": -1.38, "r23": 0.55, "r13": 0.52, "r51": 0.51, "r42": 0.54}, "ions_parts_pm_per_V": {"r33": -2.22, "r23": 1.48, "r13": 1.33, "r51": 1.17, "r42": 1.07}, "refractive_indices_for_light_polarised": {"along a": 2.529, "along b": 2.517, "along c": 2.556}}, "measured": ["Measured on AgInS2 (chalcopyrite, I-42d): refractive index 2.5."], "structure": {"cell": {"a": 7.049, "b": 8.297, "c": 6.744}, "sites": [["Ag", "4a", 0.0883, 0.124, 0], ["In", "4a", 0.0771, 0.6258, -0.0046], ["S", "4a", 0.0719, 0.6217, 0.3637], ["S", "4a", 0.0892, 0.1285, 0.3786]], "relaxed_in": "r²SCAN", "starting_structure": "a measured one from the Crystallography Open Database"}, "ground_state": {"method": "r²SCAN", "program": "dft", "energy_above_hull_meV_per_atom": 0, "magnetic_order": "none"}, "notes_on_the_results": {"notes": ["The electrons' response keeps r²SCAN's own gap, which is about 1.0 eV on its k-mesh, though a mesh can miss the band edges. The cell is clamped, as above its acoustic resonances, so the part that a piezoelectric strain adds is left out.", "The product n³r is largest for about the same light and field as r.", "The ratio of n³r to the clamped permittivity along the field is largest for about the same light and field as r."]}, "run_times": {"this_property": ["r²SCAN DFPT Raman tensors and χ⁽²⁾ with their ground state (16 atoms, 48 k-points, 448-point k-mesh for the density and further k-points of its own for the field's response): 16 min on 16 vCPUs (AMD EPYC).", "r²SCAN DFPT Γ-point phonons, permittivity and Born charges with their ground state (16 atoms, 72 k-points, 294-point k-mesh for the density and further k-points of its own for the field's response): 3.9 min on 16 vCPUs (AMD EPYC).", "Together these used 5.3 vCPU-hours."]}}